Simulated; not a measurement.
{"formula": "ZrP2O7", "space_group": "Pnnm", "property": "point defect", "of": {"defect": "Hf on Zr's site"}, "method": {"name": "HSE06 supercell at one k-point, with the atoms held where r²SCAN left them after a search in PBEsol, and corrected for its size", "program": "VASP 6.6.1, with our DFT code for the band gap and the permittivities, and pydefect 0.10.1 for the correction", "known_error": "Twelve levels of V to Ni in five semiconductors, none an oxide or halide, lay 0.2 eV too near the valence band on average and up to 0.75; those tests had no 4d or 5d guest."}, "notes": ["Charges from +2 to −2 were calculated, in a supercell of 80 atoms whose images lie 10.9 Å apart. There, at one mean-value k-point, away from Γ, VASP relaxed 15 defect structures with PBEsol, and then, with r²SCAN, the best at each charge that the defect held. A relaxation stops, often at its first step in the second functional, once it is predicted to gain under 4 meV more in the first or 8 meV in the second, and that gain is counted. One that runs out of steps may have up to 50 meV left. The size correction (after Kumagai and Oba) uses a static permittivity of 7.8 to 8.3 by axis.", "An electron that might trap itself beside it wasn't sought.", "Spin–orbit coupling is left out, though it is strong in the 5d shell of Hf, so any level or spin that involves that shell is less sure.", "The remaining notes are on the crystal's structure and ground state.", "A real form can lie above another if it is made at high pressure or temperature. DFT can also misrank two forms, as r²SCAN puts rutile above anatase, and hcp Co above bcc.", "The gap in r²SCAN is typically 20 to 30% too narrow, by our tests."], "caution": "Some of these results are doubtful; see the notes after them.", "values": {"stable_charges": null, "transition_levels": null}, "structure": {"cell": {"a": 6.797, "b": 8.482, "c": 5.442}, "sites": [["Zr", "2a", 0, 0, 0], ["P", "4g", 0.1889, 0.3932, 0], ["O", "2c", 0, 0.5, 0], ["O", "4g", 0.1189, 0.2242, 0], ["O", "8h", 0.198, 0.933, 0.2691]], "relaxed_in": "r²SCAN", "starting_structure": "a measured one from the Crystallography Open Database"}, "ground_state": {"method": "r²SCAN", "program": "our DFT code", "energy_above_hull_meV_per_atom": 19, "magnetic_order": "none"}, "notes_on_the_results": {"notes": ["The perfect crystal gains by a distortion that a defect or a carrier set off in another calculation, so it is probably unstable at 0 K, and these numbers are for the undistorted form.", "VASP then ran HSE06 on two of the defect's structures and on the perfect cell, with the atoms held. Those are the states that were stable in r²SCAN or might become so, with any other spin that lay lowest in PBEsol but that neither of the two could hold, and the hybrid hasn't tested any other charge. The valence-band top is the perfect cell's highest level, moved by r²SCAN's step from its k-point to the true top, and the gap of 6.1 eV is HSE06's by our DFT code.", "Its levels in HSE06 aren't settled, since the study in r²SCAN, with self-interaction taken out, traps a hole on it, and the hybrid binds it less than that study does, and by under 0.6 eV if at all, on a structure from that study.", "Counting from the valence-band top, the study from r²SCAN's energies, in the same gap, has (+1/0) at 0.77 eV. That study's energy at a charge of +1 isn't plain r²SCAN's, whose self-interaction tends to spread a carrier. The trapped hole's energy is taken from its orbital, as calculated in the same structure without that carrier. Not all of that study's levels are settled.", "These further numbers aren't settled. By HSE06's own states, at +1 and 0, (+1/0) lies 0.20 eV inside the valence band, and the charge is 0 throughout the gap.", "The remaining notes are on the crystal's structure and ground state.", "Its volume ends 6% larger than in the measured structure from which it began, which is beyond the usual error.", "The crystal lies 19 meV per atom above another structure of this formula, one built by analogy with a form of HfP₂O₇, in space group P2_1/c."]}, "run_times": {"this_property": ["Our DFT code, r²SCAN single point (20 atoms, 36 k-points): 9 s on 4 vCPUs (Intel Xeon).", "Our DFT code, HSE06 single point with band energies (20 atoms, 24 k-points, bands at 3 k-points): 65 s on 16 vCPUs (Intel Xeon).", "Our DFT code, r²SCAN single point with band energies (20 atoms, 90 k-points, bands at 4 k-points): 20 s on 4 vCPUs (Intel Xeon).", "Our DFT code, r²SCAN DFPT Γ-point phonons, permittivity and Born charges with their ground state (20 atoms, 36 k-points, further k-points of its own for the field's response): 35 s on 16 vCPUs (AMD EPYC).", "pydefect, finite-size charge corrections, 17 runs: 2 to 7 s each on 4 vCPUs (AMD EPYC), summing to 53 s.", "Its runs, timed or not, include those on the perfect crystal, and the semilocal search for the defect's structures."]}}